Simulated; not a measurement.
{"formula": "BaFe4O7", "space_group": "P6_3/m", "property": "refractive index and optical absorption", "method": {"name": "r²SCAN+U by independent particles, moved to HSE06's gap, without excitons, local fields, phonons or spin–orbit coupling", "program": "dft", "known_error": "We have no test on magnets, and in our tests on 54 other crystals with direct gaps over 1.2 eV, it missed the refractive index measured below the gap by 3% on average."}, "notes": ["In a magnet one shift for all transitions is crude, and those within an ion's own shell, which colour many such crystals, are missing.", "The onsets share the error of HSE06's gap. In our tests on 44 magnetic insulators of 3d metals, HSE06 missed the measured gap, mostly an edge of absorption, by 0.7 eV on average, and was usually too wide.", "Coordinates of k are in the reciprocal axes of the conventional cell.", "The remaining notes are on the crystal's structure and ground state.", "In our tests on oxides, the gap in r²SCAN with a U missed measured ones by 0.5 eV on average, and was about as often too wide as too narrow.", "r²SCAN+U can choose the wrong magnetic order, or give one to a crystal that really has none."], "structure": {"cell": {"a": 5.163, "c": 13.837}, "sites": [["Ba", "2c", "1/3", "2/3", 0.25], ["Fe", "4e", 0, 0, 0.1157], ["Fe", "4f", "1/3", "2/3", 0.5084], ["O", "2a", 0, 0, 0.25], ["O", "12i", 0.0093, 0.3556, 0.0818]], "relaxed_in": "r²SCAN+U (U = 2.5 eV on Fe)", "starting_structure": "a measured one from the Crystallography Open Database"}, "values": {"refractive_index_at_long_wavelengths": 2.09, "electronic_permittivity": 4.38, "refractive_index_at_589_nm": 2.18, "refractive_index_at_589_nm_by_polarisation": {"across c": 2.2, "along c": 2.15}, "birefringence_at_long_wavelengths": 0.033, "birefringence_at_589_nm": 0.047, "abbe_number": 16, "onset_of_direct_absorption_at_1_per_μm_eV": 3.8, "onset_above_band_gap_eV": 0.51, "onset_of_direct_absorption_at_10_per_μm_eV": 3.9, "direct_absorption_at_589_nm_per_μm": 0, "efficiency_of_an_ideal_solar_cell_0.5_μm_thick_by_direct_absorption_percent": 0.3}, "ground_state": {"method": "r²SCAN+U", "program": "dft", "energy_above_hull_meV_per_atom": 0, "magnetic_order": "antiferromagnetic"}, "notes_on_the_results": {"notes": ["Every transition is moved up by 0.98 eV, which makes the least direct gap 3.40 eV, as in HSE06. The band gap in HSE06 is 3.29 eV, and without phonons nothing is absorbed between the two.", "The transition across r²SCAN+U's least direct gap, at a point near k = (0.28, 0.36, 0.14), is forbidden or nearly so: its Kane energy 2|p|²/m is under 0.01 eV. The first transition at that point whose mean Kane energy is 1 eV or more lies 2.54 eV higher.", "Direct absorption that is under 1 per μm, but can still matter in a thick piece, begins at the least direct gap of 3.40 eV.", "Some polarisation reaches 1 per μm at 3.79 eV, and at 3.88 eV all of them do, a spread of 0.09 eV. By axis, it is first reached at 3.79 eV across c and 3.88 eV along c.", "Up to 10 eV, the mean ε₂, smoothed, has peaks of 5.0 at 4.9 eV, 6.3 at 5.5 eV and 2.8 at 9.0 eV."]}, "run_times": {"this_property": ["HSE06 single point with band energies (24 atoms, 32 k-points, bands at 2 k-points, spin-polarised): 4.0 min on 16 vCPUs (AMD EPYC).", "r²SCAN+U single point with independent-particle optics, 2 runs (24 atoms, 147 k-points, spin-polarised): 42 s (1 k-point for the optics, 84 empty bands) and 34 min (120 empty bands) on 16 vCPUs (AMD EPYC).", "Together these used 10 vCPU-hours."]}}